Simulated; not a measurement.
{"formula": "Sc2At3", "space_group": "C2/m", "property": "relaxed structure and formation energy", "method": {"name": "r²SCAN+rVV10", "program": "our DFT code", "known_error": "On crystals of molecules or chains in our tests, it missed measured formation enthalpies by 0.07 eV per atom and volumes by 3% on average."}, "notes": ["The values with spin–orbit coupling rest on a further run, with no atom moved. All the others leave it out. In our tests on six compounds, our DFT code and VASP differed by 0.01 eV per atom on average in the coupling's effect on the formation energy.", "The hull is built from a list of measured and predicted phases of these elements, in the same method. Most of those were relaxed by a learned potential and then loosely by DFT, which in a few left the potential's cell as it was.", "A label such as Sc1 counts that element's sites, in the structure's order.", "Nearly all the compounds of At from which the hull is built are copies of like elements' compounds, so a missing competing phase is likelier than usual.", "Spin–orbit coupling, left out unless a result names it, is strong in At. In our r²SCAN tests it raised four astatides' formation energies by 0.2 eV per At atom, lowered KAtF₄'s by as much, and narrowed the astatides' gaps by up to 0.9 eV.", "Astatine has no stable isotope, so this crystal is radioactive."], "caution": "Some of these results are doubtful; see the notes after them.", "values": {"formation_energy_eV_per_atom": -0.928, "energy_above_hull_meV_per_atom": 0, "band_gap_eV": 0.51, "gap_is_direct": false, "least_direct_gap_eV": 0.78, "density_g_per_cm3": 6.53, "volume_Å3_per_atom": 36.62, "magnetic_order": "none", "formation_energy_with_spin_orbit_eV_per_atom": -0.809, "band_gap_with_spin_orbit_eV": 0.46, "least_direct_gap_with_spin_orbit_eV": 0.76, "dimensions_of_bonding": 1, "is_polar": false, "nearest_neighbours_Å": {"Sc–At": 2.94, "Sc–Sc": 3.03}, "neighbours": {"Sc1": "4 At (2 at 2.94 and 2 at 2.97 Å) and 4 Sc (2 at 3.39 and 2 at 3.40 Å)", "Sc2": "5 Sc (1 at 3.03, 2 at 3.39 and 2 at 3.40 Å) and 4 At at 3.12 Å", "At1": "3 Sc (1 at 2.94 and 2 at 3.12 Å)", "At2": "3 Sc (1 at 2.94 and 2 at 3.12 Å)", "At3": "2 Sc at 2.97 Å (83° apart)"}, "lowest_mixture_of_other_formulas": [{"formula": "ScAt3", "space_group": "R-3", "share_of_atoms": 0.8, "formation_energy_eV_per_atom": -1.157, "structure_is_by_analogy": true}, {"formula": "Sc", "share_of_atoms": 0.2}], "energy_above_that_mixture_meV_per_atom": -3}, "structure": {"cell": {"a": 18.808, "b": 3.945, "c": 10.588, "beta": 111.23}, "sites": [["Sc", "4i", 0.0717, 0, 0.2299], ["Sc", "4i", 0.4276, 0, 1.0315], ["At", "4i", 0.0787, 0, 0.7449], ["At", "4i", 0.2009, 0, 0.1354], ["At", "4i", 0.3592, 0, 0.5498]], "relaxed_in": "r²SCAN+rVV10", "before_relaxation": {"source": "a guess, made by putting other elements into another crystal's structure, with its cell estimated from like compounds, by learned potentials and a fit to DFT's volumes", "space_group": "C2/m", "cell": {"a": 19.362, "b": 3.919, "c": 11.559, "beta": 117.62}, "sites": [["Sc", "4i", 0.0483, 0, 0.2203], ["Sc", "4i", 0.4168, 0, 0.9839], ["At", "4i", 0.1155, 0, 0.839], ["At", "4i", 0.1987, 0, 0.2202], ["At", "4i", 0.4054, 0, 0.5655]]}}, "notes_on_the_results": {"notes": ["One compound that might be among its lowest competing phases, Sc₁₂At₂₅ (structure by analogy, space group P-1, with 74 atoms in its primitive cell), went uncalculated, so the energy above the hull may be too low.", "DFT reaches this structure both by itself and after a learned potential has taken the relaxation's first steps. No distortion of lower symmetry was looked for, except any that an order of spins or orbitals brings, so the crystal may be unstable against one.", "With a gap as narrow as this crystal's, r²SCAN+rVV10 can put the wrong valley lowest, as it does in Ge.", "The crystal's relaxation moved far from the starting structure.", "The strongest bonds, judged by their lengths, form chains, and the shortest contact between those is At–At at 4.20 Å.", "The formation energy is relative to hcp Sc (ferromagnetic in r²SCAN+rVV10, unlike the real metal; the moments lower that metal by about 40 meV per Sc atom) and solid At₂ (a calculated form, as the solid has never been made).", "The relaxed crystal is itself among the listed phases, one built by analogy with a form of Sc₂I₃.", "No moments survive from a start with parallel spins.", "The band gap is indirect, from a point near k = (0, 0.1, 0) to a point near k = (0.04, 0.45, 0.47). The least direct gap lies at a point near k = (0.34, 0, −0.4). Here k is in the reciprocal axes of the conventional cell.", "Spin–orbit coupling changes the gap by at most a third, and on average narrows the direct gaps by under a third of the least one, so the bands are taken not to be inverted by it.", "At its size, the gap in r²SCAN+rVV10 is typically 20 to 40% too narrow, by our tests, and can be under half the real one."]}, "run_times": {"relaxation_and_ground_state": ["The learned potential PET-MAD, first guess at the structure, which DFT may not use (10 atoms): 15 s on 4 vCPUs (Intel Xeon).", "Our DFT code, r²SCAN+rVV10 single point, 3 runs (10 atoms): from 52 s (40 k-points) to 2.3 min (24 k-points, spin-polarised) on 4 vCPUs (Intel Xeon), summing to 5.5 min.", "Our DFT code, r²SCAN+rVV10 single point, 2 runs (10 atoms, 160 k-points): 31 to 40 s each on 16 vCPUs (Intel Xeon).", "Our DFT code, r²SCAN+rVV10 relaxation, 5 runs (10 atoms): from 14 s (24 k-points, 2 steps) to 7.0 min (24 k-points, 40 steps) on 16 vCPUs, summing to 15 min.", "Our DFT code, r²SCAN+rVV10 single point with band energies, 3 runs (10 atoms, 60 k-points): from 11 s (bands at 30 k-points) to 19 s (bands at 33 k-points) on 16 vCPUs, summing to 48 s.", "Our DFT code, r²SCAN+rVV10+SOC single point with band energies, 2 runs (10 atoms, 40 k-points): 51 s (bands at 15 k-points) and 28 min (with a search for the band edges over many further k-points) on 16 vCPUs.", "Together these used 13 vCPU-hours."]}}